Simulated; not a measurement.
{"formula": "K4PdAs2S8", "space_group": "P-1", "property": "band gap", "method": {"name": "HSE06, without phonons or spin–orbit coupling, but for the values that name the coupling", "program": "dft", "known_error": "In our tests on nine compounds of Pd, Pt or Ir without moments, none an oxide, fluoride or chloride, HSE06 missed the measured gap by 0.3 eV on average, either way."}, "notes": ["Coordinates of k are in the reciprocal axes of the conventional cell."], "values": {"band_gap_eV": 2.74, "gap_type": "direct", "valence_top_at": "zone-boundary point k = (0.5, 0, 0)", "conduction_bottom_at": "zone-boundary point k = (0.5, 0, 0)", "least_direct_gap_eV": 2.74, "band_gap_with_spin_orbit_eV": 2.74}, "structure": {"cell": {"a": 6.366, "b": 6.894, "c": 9.089, "alpha": 88.05, "beta": 82.96, "gamma": 84.06}, "sites": [["K", "2i", 0.2477, 0.7902, 0.5292], ["K", "2i", 0.2985, 0.3394, 0.1378], ["Pd", "1a", 0, 0, 0], ["As", "2i", 0.1717, 0.2782, 0.7359], ["S", "2i", 0.1497, 0.8136, 0.1902], ["S", "2i", 0.2133, 0.5531, 0.8238], ["S", "2i", 0.2476, 0.266, 0.4994], ["S", "2i", 0.331, 0.0377, 0.8615]], "relaxed_in": "r²SCAN+rVV10", "starting_structure": "a calculated one from the Open Quantum Materials Database"}, "ground_state": {"method": "r²SCAN+rVV10", "program": "dft", "energy_above_hull_meV_per_atom": 0, "band_gap_eV": 1.8, "magnetic_order": "none"}, "notes_on_the_results": {"notes": ["Spin–orbit coupling doesn't change the gap in r²SCAN on this structure, and so is taken not to change HSE06's."]}, "run_times": {"this_property": ["HSE06 single point with band energies (15 atoms, 24 k-points, bands at 7 k-points): 20 s on 16 vCPUs (AMD EPYC).", "r²SCAN single point (15 atoms, 24 k-points): 15 s on 4 vCPUs (Intel Xeon).", "r²SCAN single point (15 atoms, 108 k-points): 7 s on 16 vCPUs (AMD EPYC).", "r²SCAN single point with band energies (15 atoms, 24 k-points, bands at 106 k-points): 16 s on 16 vCPUs (Intel Xeon).", "r²SCAN single point with band energies (15 atoms, 24 k-points, bands at 15 k-points): 18 s on 4 vCPUs (Intel Xeon).", "r²SCAN+SOC single point with band energies (15 atoms, 24 k-points, with a search for the band edges over many further k-points): 13 s on 16 vCPUs (AMD EPYC).", "Together these used 17 vCPU-minutes.", "Of these, the runs added for a study of the band edges with spin–orbit coupling (methods run: r²SCAN, r²SCAN+SOC) used 12 vCPU-minutes.", "A calculation may also rest on runs that weren't added for it."]}}